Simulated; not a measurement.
{"formula": "ScNbPt2Sn2", "space_group": "Pmn2_1", "property": "second-order optical susceptibility", "method": {"name": "r²SCAN perturbation theory to third order, for the electrons at low frequency with the ions held", "program": "The DFT code, with our own scripts for the figures over directions", "known_error": "In our tests on CdTe, ZnGeP₂, GaAs and ZnO, whose gaps in r²SCAN are under 1.5 eV, the largest entries were 1.2, 1.2, 1.35 and 3.2 times those measured with infrared light (ZnO's by Zu et al., arXiv:2304.14532), and a smaller entry was far rougher."}, "notes": ["The response has local fields but no excitons, and keeps r²SCAN's own gap, which is about 0.7 eV on its k-mesh, though a mesh can miss the band edges.", "d is half of χ⁽²⁾, in Voigt's notation with x, y and z along a, b and c. Symmetry, and Kleinman's at low frequency, gives the entries that aren't listed, and all change sign in the inverted crystal.", "A powder's d is Kurtz and Perry's root mean square over orientations, which ignores phase matching. The largest d is a size, without its sign.", "The values leave out spin–orbit coupling.", "The remaining notes are on the crystal's structure and ground state.", "In an intermetallic compound, boride, carbide or silicide of a transition metal, the gap in r²SCAN can be too wide as well as too narrow."], "caution": "The crystal's structure or ground state is in some doubt; see the notes after the results.", "structure": {"cell": {"a": 4.45, "b": 8.914, "c": 6.298}, "sites": [["Sc", "2a", 0, 0.1229, 0], ["Nb", "2a", 0, 0.6254, 0.009], ["Pt", "2a", 0, 0.3842, 0.2664], ["Pt", "2a", 0, 0.865, 0.2437], ["Sn", "2a", 0, 0.1219, 0.4953], ["Sn", "2a", 0, 0.6292, 0.5146]], "relaxed_in": "r²SCAN", "starting_structure": "a calculated one from the Open Quantum Materials Database"}, "values": {"powder_d_pm_per_V": 21.7, "largest_d_with_pump_and_harmonic_polarised_alike_pm_per_V": 27.8, "light_polarised_for_that_d": "at θ = 41° from z and φ = 90° from x", "d_pm_per_V": {"d33": -22.7, "d32": -18.5, "d31": -15.6}, "refractive_indices_for_light_polarised": {"along a": 4.212, "along b": 4.169, "along c": 4.18}, "miller_ratio_pm_per_V": 0.005}, "ground_state": {"method": "r²SCAN", "program": "dft", "energy_above_hull_meV_per_atom": 14, "magnetic_order": "none"}, "notes_on_the_results": {"notes": ["Miller's ratio is the powder's d over the cube of the mean linear susceptibility. The run bounds its own numerical error at 0.36 pm/V in an entry of d.", "The remaining notes are on the crystal's structure and ground state.", "The crystal lies 14 meV per atom above another structure of this formula, one from our own calculations in space group I-42d."]}, "run_times": {"this_property": ["r²SCAN DFPT Raman tensors and χ⁽²⁾ with their ground state (12 atoms, 60 k-points, 192-point k-mesh for the density and further k-points of its own for the field's response): 11 min on 16 vCPUs (Intel Xeon)."]}}